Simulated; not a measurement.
{"formula": "Sc6RuIr5", "space_group": "Cmmm", "property": "optical response and colour of a metal", "method": {"name": "r²SCAN", "program": "dft", "known_error": "In our tests on 21 metals, its reflectance near 633 nm missed the measured one by 4 percentage points in the median, but by 19 to 28 in copper, TiN and AuAl₂, and in an earlier test by 38 in VN."}, "notes": ["The spectrum is that of independent particles, without local fields or spin–orbit coupling. The free electrons' damping isn't calculated, but taken as 0.1 eV. The transitions between bands are smeared by 0.1 eV, and their lifetimes, which would smooth peaks and dips, are left out.", "A reflectance is a flat surface's at normal incidence, and the colour is that of its mirror reflection in daylight. They and ε are means over polarisations. The film is free-standing and has that mean ε, and the sunlight is AM1.5G. The sphere is far smaller than the wavelength, and a value for a range is a mean over photon energy. The dip is the lowest clear local minimum from 390 to 750 nm, and its place is only rough.", "The lowest plasmon is taken as the first energy at which ε₁ rises through zero with an ε₂ under 2, or under 5 if that zero is sharp. The strongest peak of energy loss can lie far higher. Over 8 eV ε₁ often grazes zero, so the plasmon can be many eV wide, and another zero could have counted. Its energy hasn't been tested against measurement."], "values": {"unscreened_plasma_energy_of_free_electrons_eV": 4.76, "least_unscreened_plasma_energy_over_polarisations_eV": 4.65, "polarisation_of_plasmon_and_onset": "none, as they are those of the mean ε", "lowest_plasmon_eV": 11.71, "interband_onset_eV": null, "reflectance_percent": {"450 nm": 33, "550 nm": 52, "633 nm": 64, "650 nm": 66}, "permittivity_at_633_nm": {"ε1": -9.1, "ε2": 13}, "dip_in_reflectance": {"wavelength_nm": 420, "reflectance_percent": 32}, "interband_ε2": {"0.5 eV": 48, "0.75 eV": 57, "1 eV": 60, "1.25 eV": 43, "1.5 eV": 27, "2 eV": 12, "3 eV": 8.0, "5 eV": 20}, "plasmonic_quality_−ε1/ε2_at_633_nm": 0.7, "colour_CIELAB": {"L*": 77, "a*": 4, "b*": 21, "C*": 22}, "sunlight_absorbed_by_an_opaque_piece_percent": 39, "daylight_through_a_10_nm_film_percent": 39, "width_of_hyperbolic_range_eV": 0.0, "absorption_of_a_small_sphere_in_water_um2_per_um3": {"400 to 700 nm": 21, "700 to 1350 nm": 3.7}, "mean_interband_ε2_from_800_to_2500_nm": 48}, "structure": {"cell": {"a": 4.536, "b": 13.605, "c": 6.408}, "sites": [["Sc", "4k", 0, 0, 0.2476], ["Sc", "8n", 0, 0.3344, 0.2484], ["Ru", "2b", 0.5, 0, 0], ["Ir", "2c", 0.5, 0, 0.5], ["Ir", "4i", 0, 0.1667, 0], ["Ir", "4j", 0, 0.167, 0.5]], "relaxed_in": "r²SCAN", "starting_structure": "a calculated one from the Alexandria database"}, "ground_state": {"method": "r²SCAN", "program": "dft", "energy_above_hull_meV_per_atom": 0, "magnetic_order": "none"}, "notes_on_the_results": {"notes": ["The free electrons' plasma energy is 4.76 eV (4.8 along a, 4.7 along b and 4.8 along c). The mean ε₁ first rises through zero at 0.70 eV, but with an ε₂ of 58 that is too damped to count as a plasmon. The lowest zero that is sharp, or has little loss, is the plasmon at 11.71 eV.", "Up to 8 eV, the mean ε₂ of the transitions between bands has local peaks of 66 at 0.9 eV and 20 at 5.0 eV. It is already over 1 at 0.3 eV, the lowest energy that is looked at, so no onset is given. A clear window, in which it stays under 1 just above the plasmon, is looked for only where the plasmon lies under 5 eV.", "Between 0.5 and 5 eV, a small sphere of it in water absorbs with its most prominent peak at 2.45 eV, where its cross-section for each volume is 30 μm² per μm³ and ε is −1.2 + 8.0i for the polarisation that absorbs most. The sphere's plasmon needs ε₁ near −3.5 and a small ε₂.", "From 0.82 eV to 0.88 eV, ε₁ is negative for one polarisation and positive for another. But to count as hyperbolic it has to be larger in size than ε₂ in both, and no such range is 0.05 eV wide. Within that stretch it comes nearest at 0.85 eV, where ε is 2.7 + 65i along a, 2.9 + 65i along b and −4.2 + 77i along c."]}, "run_times": {"this_property": ["r²SCAN single point with independent-particle optics (12 atoms, 320 k-points, 80-point k-mesh for the optics, 204 bands, k·p interpolation between the k-points): 2.8 min on 4 vCPUs (AMD EPYC)."]}}